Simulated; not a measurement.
{"formula": "Cu2HfSe3", "space_group": "C2/m", "property": "elastic stiffness", "method": {"name": "r²SCAN, from the stresses under strains of about 1% with the atoms relaxed, at 0 K", "program": "dft", "known_error": "In our tests of r²SCAN on semiconductors and insulators without moments, the bulk modulus was typically 6% from the measured one (167 crystals), and the shear modulus 4%, mostly too high (57)."}, "notes": ["The constants are the independent ones, in Voigt's notation, with x along a and y in the plane of a and b.", "The first three moduli are a polycrystal's, as Hill's means of Reuss's and Voigt's bounds, and they give the sound speeds and the Debye temperature. The hydrostatic bulk modulus is a single crystal's, in the limit of zero pressure. The minimum conductivity is Cahill's estimate of what vibrations alone would carry in the same solid fully disordered, at high temperature, and isn't the crystal's.", "An elastically stable crystal can still have unstable vibrations.", "The values leave out spin–orbit coupling.", "The remaining notes are on the crystal's structure and ground state.", "r²SCAN puts Cu's and Ag's filled d levels too high, so such a compound's gap is typically 0.6 to 1.1 eV too narrow, and can close."], "values": {"bulk_modulus_GPa": 53.9, "shear_modulus_GPa": 26.2, "young_modulus_GPa": 67.6, "poisson_ratio": 0.29, "elastically_stable": true, "elastic_constants_GPa": {"C11": 111, "C12": 35.2, "C13": 33.1, "C22": 117, "C23": 36.3, "C33": 79.0, "C44": 19.1, "C55": 26.3, "C66": 24.0, "C15": 16.6, "C25": 8.9, "C35": 9.4, "C46": 1.3}, "density_g_per_cm3": 7.18, "hydrostatic_bulk_modulus_GPa": 50.6, "bulk_modulus_bounds_GPa": [50.6, 57.3], "shear_modulus_bounds_GPa": [25.0, 27.3], "universal_anisotropy_index": 0.59, "bulk_over_shear_modulus": 2.06, "young_moduli_along_x_y_z_GPa": [87.3, 95.7, 62.3], "linear_compressibilities_along_x_y_z_per_TPa": [6.19, 4.56, 9.0], "longitudinal_sound_speed_km_per_s": 3.52, "transverse_sound_speed_km_per_s": 1.91, "mean_sound_speed_km_per_s": 2.13, "debye_temperature_K": 230, "minimum_lattice_thermal_conductivity_W_per_m_K": 0.54}, "structure": {"cell": {"a": 19.151, "b": 3.855, "c": 6.842, "beta": 96.83}, "sites": [["Cu", "4i", 0.045, 0, 0.1596], ["Cu", "4i", 0.2906, 0, 0.5587], ["Hf", "4i", 0.3524, 0, 0.9525], ["Se", "4i", 0.0848, 0, 0.8328], ["Se", "4i", 0.2459, 0, 0.2153], ["Se", "4i", 0.4161, 0, 0.6451]], "relaxed_in": "r²SCAN", "starting_structure": "a calculated one, made by putting other elements into a structure from the Materials Project or the Crystallography Open Database and relaxing it with the learned potential PET-OMat"}, "ground_state": {"method": "r²SCAN", "program": "dft", "energy_above_hull_meV_per_atom": 0, "magnetic_order": "none"}, "run_times": {"this_property": ["r²SCAN relaxation in a fixed cell for the elastic constants, 9 runs (12 atoms, 225 k-points): from 22 s (3 steps) to 63 s (6 steps) on 16 vCPUs (AMD EPYC), summing to 6.0 min.", "r²SCAN single point for the elastic constants (12 atoms, 225 k-points): 11 s on 16 vCPUs (AMD EPYC).", "Together these used 99 vCPU-minutes."]}}